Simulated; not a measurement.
{"formula": "Fe2TaSn", "space_group": "Fm-3m", "property": "relaxed structure and formation energy", "method": {"name": "r²SCAN", "program": "dft", "known_error": "On magnetic metals in our tests, it missed measured formation enthalpies by 0.08 eV per atom and volumes by 2% on average. Its competing phases and elements may have used any of our builds. Put on one zero, their energies agreed within 0.13 meV per atom in nine of ten, but about one magnetic run in fifty ended in another state."}, "notes": ["A learned potential took the relaxation's first steps, and DFT finished it. No distortion of lower symmetry was looked for, except any that an order of spins or orbitals brings, so the crystal may be unstable against one.", "The values with spin–orbit coupling rest on a further run, with no atom moved and the spins started along c. All the others leave it out.", "The hull is built from a list of measured and predicted phases of these elements, in the same method. Most of those were relaxed by a learned potential and then loosely by DFT, which in a few left the potential's cell as it was.", "In our tests the cohesive energies of 22 transition metals missed by 0.4 eV per atom on average, and a compound carries its elements' errors in proportion.", "The states at the Fermi level are averaged over about 0.1 eV.", "Our list of phases has no other structure of this formula, so none was compared.", "r²SCAN puts the magnetic metals Cr, Fe and Co too low in energy beside many of their compounds, so one that has been made can seem unstable, most of all where that element is among its competing phases. In our tests, the formation energies of CoSb, Co₂P, Zr₂Co, HfCo₂, FeGe, FeSi and Cr₃Si lay about 0.1 to 0.2 eV per atom above measured ones, but those of Pt's alloys with Cr or Fe (CrPt₃, FePt, FePt₃ and Fe₃Pt) lay about as far below. r²SCAN puts grey tin, the reference for Sn, about 0.1 eV per atom too far below white tin, the metal (against the real difference in Mehl et al., arXiv:2010.07168). So a metal's formation energy can be about 0.1 eV too high for each Sn atom, as our fit to measured intermetallics also finds, with a wide scatter. That changes its energy above the hull only where elemental Sn is a competing phase.", "r²SCAN can give a metal moments that are too large, or that the real one lacks, and can choose the wrong order."], "caution": "Some of these results are doubtful; see the notes after them.", "structure": {"cell": {"a": 6.17}, "sites": [["Fe", "8c", 0.25, 0.25, 0.25], ["Ta", "4a", 0, 0, 0], ["Sn", "4b", 0.5, 0.5, 0.5]], "relaxed_in": "r²SCAN", "before_relaxation": {"source": "a calculated one from the Alexandria database", "space_group": "Fm-3m", "cell": {"a": 6.138}, "sites": [["Fe", "8c", 0.25, 0.25, 0.25], ["Ta", "4a", 0, 0, 0], ["Sn", "4b", 0.5, 0.5, 0.5]]}}, "values": {"formation_energy_eV_per_atom": -0.011, "energy_above_hull_meV_per_atom": 51, "cohesive_energy_eV_per_atom": 5.15, "band_gap_eV": 0.0, "states_at_fermi_level_per_eV_per_atom": 0.31, "unenhanced_sommerfeld_coefficient_mJ_per_K2_per_mol_of_atoms": 0.73, "density_g_per_cm3": 11.63, "volume_Å3_per_atom": 14.68, "magnetic_order": "antiferromagnetic", "kind_of_order_is_decided_in_this_method": true, "net_moment_μB_per_formula_unit": 0.0, "formation_energy_with_spin_orbit_eV_per_atom": -0.01, "band_gap_with_spin_orbit_eV": 0.0, "states_at_fermi_level_with_spin_orbit_per_eV_per_atom": 0.31, "dimensions_of_bonding": 3, "is_polar": false, "nearest_neighbours_Å": {"Fe–Sn": 2.67, "Fe–Ta": 2.67}, "neighbours": {"Fe": "4 Ta at 2.67 Å, 4 Sn at 2.67 Å and 6 Fe at 3.08 Å", "Ta": "8 Fe at 2.67 Å and 6 Sn at 3.08 Å", "Sn": "8 Fe at 2.67 Å and 6 Ta at 3.08 Å"}, "lowest_mixture_of_other_formulas": [{"formula": "TaFe2", "space_group": "P6_3/mmc", "share_of_atoms": 0.75, "formation_energy_eV_per_atom": -0.083, "structure_is_from": "the Materials Project"}, {"formula": "Sn", "share_of_atoms": 0.25}], "energy_above_that_mixture_meV_per_atom": 51}, "notes_on_the_results": {"notes": ["The formation energy is relative to ferromagnetic bcc Fe, bcc Ta and grey Sn.", "The relaxed crystal is itself among the listed phases, one built by analogy with a form of Ru₂TaSn.", "In its magnetic order, a distortion strains the crystal by up to 1.9%, which is averaged out in the structure that is given."]}, "run_times": {"relaxation_and_ground_state": ["The learned potential PET-OMat, first guess at the structure, which DFT may not use (4 atoms): 9 s on 4 vCPUs (AMD EPYC).", "r²SCAN single point, 4 runs (4 atoms, spin-polarised): from 5 s (6×6×6 k-mesh) to 10 s (9×9×9 k-mesh, light settings) on 4 vCPUs, summing to 29 s.", "r²SCAN relaxation (4 atoms, 9×9×9 k-mesh, spin-polarised, 5 steps): 6 s on 4 vCPUs (AMD EPYC).", "r²SCAN relaxation, 3 runs (spin-polarised): from 6 s (4 atoms, 15×15×15 k-mesh, 4 steps) to 25 s (8 atoms, 288 k-points, 6 steps) on 16 vCPUs, summing to 40 s.", "r²SCAN single point, 14 runs: from 3 s (4 atoms, 9×9×9 k-mesh, light settings) to 24 s (8 atoms, 720 k-points, spin-polarised) on 4 vCPUs, summing to 2.7 min.", "r²SCAN single point with band energies (8 atoms, 720 k-points, bands at 186 k-points, spin-polarised): 16 s on 16 vCPUs (Intel Xeon).", "r²SCAN single point with density of states (8 atoms, 245 k-points, 1,960-point k-mesh for the density of states, spin-polarised): 8 s on 16 vCPUs (AMD EPYC).", "r²SCAN+SOC single point with density of states (8 atoms, 245 k-points, 1,960-point k-mesh for the density of states): 29 s on 16 vCPUs (AMD EPYC).", "Together these used 38 vCPU-minutes."]}}